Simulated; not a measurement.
{"formula": "Ba3P4O13", "space_group": "P-1", "property": "refractive index and optical absorption", "method": {"name": "r²SCAN by independent particles, moved to HSE06's gap, without excitons, local fields, phonons or spin–orbit coupling", "program": "dft", "known_error": "In our tests on 54 crystals with direct gaps over 1.2 eV, it missed the refractive index measured below the gap by 3% on average, while Abbe numbers were about a quarter too high, and absorption near the edge was often only half the measured."}, "notes": ["The onsets share the error of HSE06's gap. In our tests on 19 crystals other than halides to which it gave over 6 eV, HSE06 missed the measured gap, mostly an edge of absorption, by 0.65 eV on average, and was usually too narrow.", "The remaining notes are on the crystal's structure and ground state.", "The gap in r²SCAN is typically 20 to 30% too narrow, by our tests."], "structure": {"cell": {"a": 7.592, "b": 8.655, "c": 10.611, "alpha": 108.08, "beta": 104.58, "gamma": 102.47}, "sites": [["Ba", "1a", 0, 0, 0], ["Ba", "1f", 0.5, 0, 0.5], ["Ba", "2i", 0.1327, 0.221, 0.7287], ["Ba", "2i", 0.3492, 0.7695, 0.7707], ["P", "2i", 0.1626, 0.5413, 0.366], ["P", "2i", 0.1741, 0.2047, 0.3641], ["P", "2i", 0.3418, 0.8191, 0.1453], ["P", "2i", 0.3481, 0.4802, 0.1355], ["O", "2i", 0.0314, 0.8847, 0.7408], ["O", "2i", 0.0383, 0.5155, 0.7338], ["O", "2i", 0.1925, 0.4091, 0.439], ["O", "2i", 0.2021, 0.8363, 0.224], ["O", "2i", 0.2051, 0.1439, 0.4851], ["O", "2i", 0.2153, 0.3074, 0.0318], ["O", "2i", 0.2303, 0.715, 0.483], ["O", "2i", 0.3011, 0.6136, 0.0688], ["O", "2i", 0.3112, 0.5418, 0.283], ["O", "2i", 0.3114, 0.8841, 0.0267], ["O", "2i", 0.3245, 0.2027, 0.2947], ["O", "2i", 0.4421, 0.4983, 0.8221], ["O", "2i", 0.4489, 0.1035, 0.7558]], "relaxed_in": "r²SCAN", "starting_structure": "a measured one from the Crystallography Open Database"}, "values": {"refractive_index_at_long_wavelengths": 1.63, "electronic_permittivity": 2.65, "refractive_index_at_589_nm": 1.64, "refractive_index_at_589_nm_by_polarisation": {"at 20° from b": 1.64, "at 18° from c": 1.64, "at 20° from a": 1.65}, "birefringence_at_long_wavelengths": 0.011, "birefringence_at_589_nm": 0.012, "abbe_number": 76, "onset_of_direct_absorption_at_1_per_μm_eV": 7.89, "onset_above_band_gap_eV": 0.77, "onset_of_direct_absorption_at_10_per_μm_eV": 8.62, "direct_absorption_at_589_nm_per_μm": 0, "efficiency_of_an_ideal_solar_cell_0.5_μm_thick_by_direct_absorption_percent": 0.0}, "ground_state": {"method": "r²SCAN", "program": "dft", "energy_above_hull_meV_per_atom": 1, "magnetic_order": "none"}, "notes_on_the_results": {"notes": ["Every transition is moved up by 1.10 eV, which makes the least direct gap 7.12 eV, as in HSE06. That is also its band gap.", "The transition across r²SCAN's least direct gap, at Γ, is weak: its Kane energy 2|p|²/m is 0.01 eV, as a mean over polarisations. The first transition at that point whose mean Kane energy is 1 eV or more lies 1.37 eV higher.", "Direct absorption that is under 1 per μm, but can still matter in a thick piece, begins at the least direct gap of 7.12 eV.", "Some polarisation reaches 1 per μm at 7.75 eV, and at 8.05 eV all of them do, a spread of 0.31 eV. The first polarisation lies at 46° from b and the last at 51° from c, 86° apart.", "Up to 14 eV, the mean ε₂, smoothed, has a peak of 3.3 at 10.8 eV."]}, "run_times": {"this_property": ["HSE06 single point with band energies (40 atoms, 12 k-points, bands at 1 k-point): 27 s on 32 vCPUs (AMD EPYC).", "r²SCAN single point with independent-particle optics, 2 runs (40 atoms, 36 k-points): 32 s (1 k-point for the optics, 116 empty bands) and 17 min (165 empty bands) on 16 vCPUs (AMD EPYC).", "Together these used 4.9 vCPU-hours."]}}